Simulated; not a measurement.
{"formula": "ZnMoTeO6", "space_group": "P2_12_12", "property": "pair of antisites", "of": {"defect": "Te and Zn on each other's sites", "charge": 0}, "method": {"name": "r²SCAN+rVV10 supercell, relaxed in a fixed cell", "program": "dft", "known_error": "It wasn't checked against measurement; in our tests larger cells changed it by up to 0.52 eV, and may change it by more where the two atoms aren't neighbours or leave their sites."}, "notes": ["Two nearby atoms of unlike elements, from among Mo, Te and Zn, were exchanged in a supercell of 72 atoms that repeats every 10.3 Å, and all atoms were relaxed in the fixed cell.", "Only the neutral defect was calculated, though in a crystal with a gap a charged one may cost less.", "The values leave out spin–orbit coupling.", "The remaining notes are on the crystal's structure and ground state.", "In a wide-gap oxide of Ti, V, Nb, Ta, Mo or W, the gap in r²SCAN+rVV10 is typically 0 to 15% below the measured edge of absorption, by our tests."], "values": {"energy_to_exchange_two_nearby_atoms_eV": 2.1}, "structure": {"cell": {"a": 5.019, "b": 5.241, "c": 8.812}, "sites": [["Zn", "2a", 0, 0, 0.0237], ["Mo", "2b", 0, 0.5, 0.6892], ["Te", "2b", 0, 0.5, 0.2478], ["O", "4c", 0.1523, 0.2845, 0.5721], ["O", "4c", 0.2238, 0.6745, 0.1072], ["O", "4c", 0.2367, 0.1772, 0.2068]], "relaxed_in": "r²SCAN+rVV10", "starting_structure": "a measured one from the Crystallography Open Database"}, "ground_state": {"method": "r²SCAN+rVV10", "program": "dft", "energy_above_hull_meV_per_atom": 13, "magnetic_order": "none"}, "notes_on_the_results": {"notes": ["The cheapest pair is Te–Zn (3.28 Å), whose exchange takes 2.10 eV.", "The mean distance to the atoms that were nearest to each site goes from 2.00 to 2.04 Å with Zn on Te's site (4 O, which end at 1.97 to 2.16 Å) and from 2.13 to 2.20 Å with Te on Zn's site (6 O, which end at 1.95 to 2.47 Å). Those atoms are each site's nearest before the swap, and needn't be so afterwards. The distances that shorten by 0.4 Å or more, to under 3.6 Å, are 1 Mo–O from 2.84 to 2.25 Å, 1 Mo–Zn from 3.67 to 3.16 Å and 1 Mo–Zn from 3.94 to 3.52 Å.", "The crystal's gap in r²SCAN+rVV10 is 3.26 eV, and the swap leaves 2.0 electrons in it, about 0.4 eV above the valence band.", "A learned potential (PET-OMat) gave DFT its first guesses, and found no other low minimum by pushing the atoms around this pair, leaving aside any in which it goes back. Also relaxed: Te–Zn (3.47 Å), 0.24 eV higher. Further pairs were relaxed only with that potential, which puts Mo–Te (3.89 Å), Mo–Te (3.67 Å), Mo–Zn (3.56 Å) and Mo–Zn (3.94 Å) higher, though it can misrank them."]}, "run_times": {"this_property": ["The learned potential PET-OMat, relaxations of a supercell with an antisite pair (72 atoms, 6 defect positions): 87 s on 16 vCPUs (AMD EPYC).", "r²SCAN+rVV10 relaxation in a fixed cell, 3 runs (72 atoms, 9 k-points): from 46 s (7 steps) to 2.4 min (8 steps) on 16 vCPUs (Intel Xeon), summing to 4.1 min.", "r²SCAN+rVV10 single point, 5 runs (72 atoms): from 27 s to 49 s (both of those: 9 k-points, spin-polarised) on 16 vCPUs, summing to 3.2 min.", "r²SCAN+rVV10 single point, 2 runs (18 atoms): 8 s (36 k-points) and 9 s (64 k-points) on 4 vCPUs (AMD EPYC).", "Together these used 2.4 vCPU-hours.", "Its runs, timed or not, include those on the perfect crystal."]}}